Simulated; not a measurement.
{"formula": "ScPdGa2", "space_group": "Cmcm", "property": "relaxed structure and formation energy", "method": {"name": "r²SCAN", "program": "dft", "known_error": "On alloys and other crystals with few anions or none in our tests, it missed measured formation enthalpies by 0.05 eV per atom and volumes by 1.5% on average. Its competing phases and elements may have used one too. Put on one zero, their energies agreed within 0.13 meV per atom in nine of ten, but about one magnetic run in fifty ended in another state."}, "notes": ["A learned potential took the relaxation's first steps, and DFT finished it. No distortion of lower symmetry was looked for, except any that an order of spins or orbitals brings, so the crystal may be unstable against one.", "The hull is built from a list of measured and predicted phases of these elements, in the same method. Most of those were relaxed by a learned potential and then loosely by DFT, which in a few left the potential's cell as it was.", "In our tests the cohesive energies of 22 transition metals missed by 0.4 eV per atom on average, and a compound carries its elements' errors in proportion.", "The states at the Fermi level are averaged over about 0.1 eV.", "The formation energy is relative to hcp Sc (ferromagnetic in r²SCAN, unlike the real metal; the moments lower that metal by about 40 meV per Sc atom), fcc Pd (ferromagnetic in r²SCAN, unlike the real metal; the moments lower that metal by about 10 meV per Pd atom) and α-Ga.", "Our list of phases has no other structure of this formula, so none was compared."], "structure": {"cell": {"a": 4.252, "b": 9.793, "c": 6.449}, "sites": [["Sc", "4c", 0, 0.0842, 0.25], ["Pd", "4c", 0, 0.7982, 0.25], ["Ga", "8f", 0, 0.3725, 0.0496]], "relaxed_in": "r²SCAN", "before_relaxation": {"source": "a calculated one from the Alexandria database", "space_group": "Cmcm", "cell": {"a": 4.279, "b": 9.862, "c": 6.512}, "sites": [["Sc", "4c", 0, 0.0843, 0.25], ["Pd", "4c", 0, 0.7992, 0.25], ["Ga", "8f", 0, 0.3722, 0.0482]]}}, "values": {"formation_energy_eV_per_atom": -0.793, "energy_above_hull_meV_per_atom": 0, "cohesive_energy_eV_per_atom": 4.24, "band_gap_eV": 0.0, "states_at_fermi_level_per_eV_per_atom": 0.4, "unenhanced_sommerfeld_coefficient_mJ_per_K2_per_mol_of_atoms": 0.94, "density_g_per_cm3": 7.19, "volume_Å3_per_atom": 16.78, "magnetic_order": "none", "dimensions_of_bonding": 3, "is_polar": false, "nearest_neighbours_Å": {"Pd–Ga": 2.56, "Sc–Pd": 2.8}, "neighbours": {"Sc": "3 Pd (1 at 2.80 and 2 at 2.99 Å), 10 Ga (4 at 2.90, 2 at 3.11 and 4 at 3.24 Å) and 2 Sc at 3.62 Å [2 more Pd at 3.42 Å]", "Pd": "6 Ga (2 at 2.56 and 4 at 2.59 Å) and 3 Sc (1 at 2.80 and 2 at 2.99 Å)", "Ga": "3 Pd (1 at 2.56 and 2 at 2.59 Å), 2 Ga at 2.58 Å and 5 Sc (2 at 2.90, 1 at 3.11 and 2 at 3.24 Å)"}, "shortest_distances_of_other_pairs_Å": {"Pd–Pd": 3.98}, "lowest_mixture_of_other_formulas": [{"formula": "Sc3PdGa5", "space_group": "P-62m", "share_of_atoms": 0.643, "formation_energy_eV_per_atom": -0.79, "structure_is_by_analogy": true}, {"formula": "ScPd3Ga2", "space_group": "P6_3/mmc", "share_of_atoms": 0.214, "formation_energy_eV_per_atom": -0.824, "structure_is_by_analogy": true}, {"formula": "PdGa", "space_group": "P2_13", "share_of_atoms": 0.143, "formation_energy_eV_per_atom": -0.656, "structure_is_from": "the Materials Project"}], "energy_above_that_mixture_meV_per_atom": -15}, "notes_on_the_results": {"notes": ["The relaxed crystal is itself among the listed phases, one built by analogy with a form of LuPdGa₂.", "No lower state came from starting with parallel or opposed spins."]}, "run_times": {"relaxation_and_ground_state": ["The learned potential PET-MAD, first guess at the structure, which DFT may not use (8 atoms): 11 s on 4 vCPUs (Intel Xeon).", "r²SCAN single point, 8 runs (8 atoms): from 9 s (240 k-points, light settings) to 27 s (240 k-points, spin-polarised, light settings) on 4 vCPUs (AMD EPYC), summing to 2.2 min.", "r²SCAN single point, 4 runs (16 atoms, spin-polarised, light settings): from 13 s (120 k-points) to 19 s (160 k-points) on 16 vCPUs (AMD EPYC), summing to 62 s.", "r²SCAN relaxation, 2 runs (8 atoms): 9 s (300 k-points, 5 steps) and 18 s (648 k-points, 4 steps) on 16 vCPUs (AMD EPYC).", "r²SCAN single point with band energies (8 atoms, 320 k-points, bands at 261 k-points): 10 s on 16 vCPUs (AMD EPYC).", "Together these used 36 vCPU-minutes."]}}